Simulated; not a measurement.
{"formula": "POCl2F", "space_group": "P2_1/c", "property": "spin–orbit splittings at the band edges", "method": {"name": "r²SCAN with spin–orbit coupling", "program": "dft", "known_error": "In our tests on 11 semiconductors with no atom heavier than tellurium, r²SCAN's split-off energies were typically 5% under the measured ones (in Carrier and Wei, arXiv:cond-mat/0403409), while its gaps are usually too narrow, and its spin splittings have had only one test against measurement (Sakano et al., arXiv:1205.3005)."}, "notes": ["The bands, and so the gap, were made self-consistent with spin–orbit coupling, with no atom moved.", "The crystal has an inversion, which with time reversal keeps every level twofold, so no band's spins are split.", "Coordinates of k are in the reciprocal axes of the conventional cell.", "The remaining notes are on the crystal's structure and ground state.", "In a crystal of molecules, the gap in r²SCAN+rVV10 was typically 35 to 45% narrower than by G₀W₀ in our tests."], "values": {"r²SCAN_gap_without_the_coupling_eV": 5.82, "r²SCAN_gap_with_the_coupling_eV": 5.82, "valence_top_at": "near k = (0, 0.38, 0)", "conduction_bottom_at": "Γ", "valence_spin_splitting_meV": 0, "valence_spin_splitting_coefficient_α_eV_Å": 0, "conduction_spin_splitting_meV": 0, "conduction_spin_splitting_coefficient_α_eV_Å": 0}, "structure": {"cell": {"a": 9.22, "b": 5.54, "c": 8.951, "beta": 115.46}, "sites": [["P", "4e", 0.2214, 0.1399, 0.0564], ["O", "4e", 0.2075, 0.0389, 0.1998], ["Cl", "4e", 0.1997, 0.5975, 0.3833], ["Cl", "4e", 0.4245, 0.1823, 0.608], ["F", "4e", 0.0931, 0.1688, 0.463]], "relaxed_in": "r²SCAN+rVV10", "starting_structure": "a calculated one from the Materials Project"}, "ground_state": {"method": "r²SCAN+rVV10", "program": "dft", "energy_above_hull_meV_per_atom": 11, "magnetic_order": "none"}, "notes_on_the_results": {"notes": ["Without the coupling, neither edge is a threefold level that lies clear of the other bands, so no split-off energy is given."]}, "run_times": {"this_property": ["r²SCAN single point (20 atoms, 24 k-points): 9 s on 4 vCPUs (AMD EPYC).", "r²SCAN single point (20 atoms, 96 k-points): 9 s on 16 vCPUs (AMD EPYC).", "r²SCAN single point with band energies (20 atoms, 24 k-points, bands at 73 k-points): 12 s on 16 vCPUs (AMD EPYC).", "r²SCAN single point with band energies (20 atoms, 24 k-points, bands at 14 k-points): 16 s on 4 vCPUs (AMD EPYC).", "r²SCAN+SOC single point with band energies (20 atoms, 24 k-points, with a search for the band edges over many further k-points): 18 s on 16 vCPUs (AMD EPYC).", "Together these used 12 vCPU-minutes."]}}